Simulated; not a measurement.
{"formula": "Sm2SiO4Te", "space_group": "Pbcm", "property": "effective masses", "method": {"name": "r²SCAN without spin–orbit coupling or phonons, as the bare bands' conductivity masses, averaged over each edge's carriers at 300 K", "program": "Our DFT code and BoltzTraP2 26.3.1", "known_error": "We have no test with 4f electrons in the core, and in our tests against HSE06 with spin–orbit coupling, r²SCAN's mean masses were 8% off for the electrons of 12 semiconductors and 13% off for the holes of nine, which were mostly too light."}, "notes": ["A carrier's mass is the harmonic mean over directions.", "The distance to the next band is the least at one k-point, among the states within 0.1 eV of the edge.", "Spin–orbit coupling on its heavy atoms can change the masses markedly.", "Real 4f levels, which are left out, can lie within the gap, and then take the place of a band edge.", "The remaining notes are on the crystal's structure and ground state.", "Sm is calculated as trivalent, with its 4f electrons held in the core, so their moment and levels are left out. Its PAW file is pslibrary's, regenerated with an added f projector that was set by agreement with VASP.", "Sm's empty 4f level may really lie below the conduction band, and narrow the gap.", "The gap in r²SCAN is usually too narrow, unless a real 4f level lies inside it.", "The ground state's values with spin–orbit coupling are our DFT code's without it, plus the changes that VASP finds in r²SCAN, since our DFT code can't add it with our PAW files that hold 4f electrons in the core."], "structure": {"cell": {"a": 6.239, "b": 7.13, "c": 11.138}, "sites": [["Sm", "4c", 0.1113, 0.25, 0], ["Sm", "4d", 0.388, 0.537, 0.25], ["Si", "4c", 0.6125, 0.25, 0], ["O", "8e", 0.2308, 0.5754, 0.0352], ["O", "8e", 0.4492, 0.2324, 0.6159], ["Te", "4d", 0.0963, 0.9173, 0.25]], "relaxed_in": "r²SCAN", "starting_structure": "a measured one from the Crystallography Open Database"}, "values": {"electron_mass_mₑ": 0.85, "electron_masses_by_direction_mₑ": {"along c": 0.55, "along b": 0.63, "along a": 7.4}, "electron_density_of_states_mass_mₑ": 1.2, "effective_density_of_conduction_states_at_300_K_per_cm3": 3.5e+19, "conduction_bottom_at": "Γ", "distance_to_the_next_conduction_band_eV": 0.07, "hole_mass_mₑ": 1.1, "hole_masses_by_direction_mₑ": {"along b": 0.38, "along a": 9.0, "along c": 10}, "hole_density_of_states_mass_mₑ": 2.9, "effective_density_of_valence_states_at_300_K_per_cm3": 1.3e+20, "valence_top_at": "Γ", "distance_to_the_next_valence_band_eV": 0.0}, "ground_state": {"method": "r²SCAN", "program": "our DFT code", "energy_above_hull_meV_per_atom": 0, "magnetic_order_without_4f_moments": "none"}, "run_times": {"this_property": ["Our DFT code, r²SCAN single point with band energies, 6 runs (32 atoms, 24 k-points): from 13 s (bands at 30 k-points) to 77 s (bands at 320 k-points) on 16 vCPUs (AMD EPYC), summing to 4.2 min.", "BoltzTraP2, band interpolation and Boltzmann transport (32 atoms, 6 bands, 654 irreducible k-points): 9 s on 4 vCPUs (AMD EPYC).", "Together these used 68 vCPU-minutes."]}}